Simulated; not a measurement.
{"formula": "BaAuSF", "space_group": "Cmme", "property": "lattice thermal conductivity", "of": {"temperature_K": 600}, "method": {"name": "the phonons' Boltzmann equation with three-phonon, four-phonon and isotope scattering, and wave-like tunnelling between branches, on forces from r²SCAN", "program": "The DFT code, phono3py 4.13 and FourPhonon 1.3, with our own scripts for the force constants", "known_error": "In our tests near 300 K, some in PBEsol, crystals that were too anharmonic for this method or had imaginary modes came out at 0.3 to 4 times the measured value."}, "notes": ["The crystal is taken as perfectly ordered, and any mixing of its elements on one kind of site, as in a solid solution, would usually lower the conductivity, and greatly if their masses differ widely.", "Wavevectors q are in the reciprocal axes of the conventional cell.", "The values leave out spin–orbit coupling.", "The remaining notes are on the crystal's structure and ground state.", "In our tests on compounds of Rh, Ir, Pd, Pt or Au with oxygen or a halogen, the gap in r²SCAN was typically 30 to 50% narrower than HSE06's, which may itself be too wide.", "With spin–orbit coupling a gap in r²SCAN is usually too narrow, so it needn't be nearer the real one than the gap without."], "caution": "Some of these results are doubtful; see the notes after them.", "structure": {"cell": {"a": 6.247, "b": 6.217, "c": 9.185}, "sites": [["Ba", "4g", 0, 0.25, 0.3389], ["Au", "4e", 0.25, 0.25, 0], ["S", "4g", 0, 0.25, 0.8078], ["F", "4b", 0.25, 0, 0.5]], "relaxed_in": "r²SCAN", "starting_structure": "a guess, made by putting other elements into another crystal's structure, and relaxing or resizing it with learned potentials"}, "values": {"conductivity_W_per_m_K": null}, "ground_state": {"method": "r²SCAN", "program": "dft", "energy_above_hull_meV_per_atom": 0, "magnetic_order": "none"}, "notes_on_the_results": {"notes": ["The conductivity isn't settled, since in displacements as large as thermal motion's at 600 K the cubic forces are 33.5% of the harmonic ones, and we trust force constants of the lattice at rest only up to 30%. Its phonons' widths are on average 7.9% of their frequencies. The fitted force constants give no imaginary phonon.", "The solution itself came to 1.11 W/(m K), as a mean over directions. That and the figures below may be far off, and count as no values. In our tests, crystals that were too anharmonic mostly came out at 0.4 to 0.9 times their measured conductivities, but CuI at 4 times. The force constants were fitted to the forces in 140 randomly displaced supercells, with Born charges found by perturbation theory with r²SCAN.", "By direction, the solution came to 1.33 W/(m K) along a, 1.21 along b and 0.80 along c.", "The heat capacity is 1.83 MJ/(m³ K). In displacements as large as classical thermal motion's, the cubic forces are 34% of the harmonic ones. The strongest bonds set that figure, which says little of a loosely held atom. Over all the modes, most of which carry little heat, the phonons' widths are on average 7.9% of their frequencies, and would be 3.8% without four-phonon scattering. Four-phonon collisions make 30% of the scattering of those that carry the heat.", "Half of the heat is carried by phonons below 29 cm⁻¹, and nine tenths below 112, in a spectrum that reaches 331. Half is carried by free paths of over 12 nm, in modes that hold 0.85% of the heat capacity. Half is carried by phonons that are faster than 1.6 km/s, and half by those that live longer than 7.5 ps. These medians follow whichever modes still carry the heat, so more scattering can raise them.", "By frequency, in steps of 25 cm⁻¹ from zero, the shares of the heat are 43, 28, 10, 8, 3, 1, 1, 1 and 2%, with 4% above 225. By branch, counted from the lowest at each wavevector, the first 6 carry 27, 23, 19, 4, 2 and 2%, and the other 18 together 21%.", "These are the 8 modes with the largest shares of the heat on this mesh of 1,134 wavevectors, each with its number of equivalent wavevectors, its frequency, speed and lifetime, and their joint share: branch 2 at q = (0, 1/9, 0), ×2, 11 cm⁻¹, 1.8 km/s, 210 ps, 5.7%; branch 1 at q = (1/9, 0, 0), ×2, 11 cm⁻¹, 1.8 km/s, 220 ps, 5.4%; branch 3 at q = (0, 0, 1/7), ×2, 17 cm⁻¹, 3.2 km/s, 62 ps, 4.3%; branch 2 at q = (1/9, 0, 1/7), ×4, 13 cm⁻¹, 1.6 km/s, 70 ps, 2.5%; branch 1 at q = (0, 1/9, 0), ×2, 8 cm⁻¹, 1.4 km/s, 120 ps, 2.0%; branch 3 at q = (0, 1/9, 0), ×2, 18 cm⁻¹, 2.8 km/s, 31 ps, 2.0%; branch 1 at q = (0, 0, 1/7), ×2, 7 cm⁻¹, 1.3 km/s, 160 ps, 1.9%; branch 3 at q = (1/9, 1/9, 0), ×4, 26 cm⁻¹, 2.5 km/s, 20 ps, 1.8%. The modes nearest Γ also stand for the longer waves that the mesh misses, so their shares, and those of the lowest frequencies, depend on the mesh. The four-phonon rates are sampled at random, so the lifetime and share of a mode that is scattered mostly that way can be far off.", "It would be 81% higher without four-phonon scattering, the same with one isotope of each element, and 1% lower by relaxation times, which treat every collision as resisting the flow. The rise without four-phonon scattering is more than those collisions' share suggests, partly since it rests on modes with little other scattering, which are sampled coarsely. Tunnelling between modes gives 12% of it, or 0.13 W/(m K), which is left out of the shares of the heat above. Our own correction for the longest sound waves, which phono3py's mesh samples poorly, gives 13% of the conductivity. In grains of 100 nm, whose walls scatter every phonon, it is 0.85 W/(m K), or 77% as much. That includes 0.13 W/(m K) of tunnelling, which was calculated again with the walls' scattering added to the modes' widths. Of the heat in those grains, tunnelling aside, half is carried below 39 cm⁻¹ and nine tenths below 185, and the lowest three branches carry 59%. With tunnelling, the conductivity within such a grain is 1.07 W/(m K) along a, 0.91 along b and 0.58 along c. Tunnelling isn't calculated again for the mean values without four-phonon scattering and with one isotope of each element, but is held at 0.13 W/(m K).", "By the fitted force constants, the lowest optical mode at Γ is 41 cm⁻¹, moving the atoms mostly along b, with 49% of its kinetic energy on Ba and 45% on Au; and the lowest mode of the waves that double the cell, at q = (0, 0, 1/2), is 24 cm⁻¹, moving the atoms mostly along b, with 81% of its kinetic energy on Ba and 11% on F. Under 40 cm⁻¹ the fit can be off by tens of cm⁻¹, and can hide a weak instability. A mode can be low because its atoms are heavy, so these shares needn't show which atom is held most loosely.", "At 600 K its phonons are strongly damped. Heat then also shifts their frequencies, which is left out, and can change the value by a third or more.", "A separate calculation of its harmonic spectrum, by frozen waves, found no imaginary mode at its own wavevectors."]}, "run_times": {"this_property": ["Drawing of randomly displaced supercells: 1 s on 4 vCPUs (Intel Xeon).", "r²SCAN single point, 68 runs: from 7 s (40 atoms, 2×2×2 k-mesh) to 28 s (40 atoms, 3×3×3 k-mesh) on 16 vCPUs (AMD EPYC), summing to 13 min.", "r²SCAN single point, 76 runs: from 15 s (24 atoms, 12 k-points) to 33 s (32 atoms, 12 k-points) on 4 vCPUs (AMD EPYC), summing to 28 min.", "r²SCAN DFPT permittivity and Born charges with their ground state (8 atoms, 72 k-points, further k-points of its own for the field's response): 32 s on 16 vCPUs (AMD EPYC).", "phono3py and FourPhonon, phonon Boltzmann transport with three-phonon scattering and randomly sampled four-phonon processes, after a fit of force constants to given forces (8 atoms, 1,134 three-phonon q-points): 2.3 min on 16 vCPUs (Intel Xeon).", "Together these used 6.2 vCPU-hours."]}}